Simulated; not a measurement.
{"formula": "BaMg5Sn2", "space_group": "Immm", "property": "optical response and colour of a metal", "method": {"name": "r²SCAN", "program": "dft", "known_error": "In our tests on 21 metals, its reflectance near 633 nm missed the measured one by 4 percentage points in the median, but by 19 to 28 in copper, TiN and AuAl₂, and in an earlier test by 38 in VN."}, "notes": ["The spectrum is that of independent particles, without local fields or spin–orbit coupling. The free electrons' damping isn't calculated, but taken as 0.1 eV. The transitions between bands are smeared by 0.1 eV, and their lifetimes, which would smooth peaks and dips, are left out.", "A reflectance is a flat surface's at normal incidence, and the colour is that of its mirror reflection in daylight. They and ε are means over polarisations. The film is free-standing and has that mean ε, and the sunlight is AM1.5G. The sphere is far smaller than the wavelength, and a value for a range is a mean over photon energy.", "The lowest plasmon is taken as the first energy at which ε₁ rises through zero with an ε₂ under 2, or under 5 if that zero is sharp. The strongest peak of energy loss can lie far higher. Over 8 eV ε₁ often grazes zero, so the plasmon can be many eV wide, and another zero could have counted. Its energy hasn't been tested against measurement."], "values": {"unscreened_plasma_energy_of_free_electrons_eV": 2.06, "least_unscreened_plasma_energy_over_polarisations_eV": 1.84, "polarisation_of_plasmon_and_onset": "along c", "lowest_plasmon_eV": 11.22, "interband_onset_eV": null, "reflectance_percent": {"450 nm": 63, "550 nm": 58, "633 nm": 57, "650 nm": 57}, "permittivity_at_633_nm": {"ε1": 6.1, "ε2": 30}, "interband_ε2": {"0.5 eV": 21, "0.75 eV": 24, "1 eV": 28, "1.25 eV": 23, "1.5 eV": 27, "2 eV": 30, "3 eV": 17, "5 eV": 3.0}, "colour_CIELAB": {"L*": 81, "a*": 2, "b*": -4, "C*": 4}, "sunlight_absorbed_by_an_opaque_piece_percent": 43, "daylight_through_a_10_nm_film_percent": 16, "width_of_hyperbolic_range_eV": 0.0, "absorption_of_a_small_sphere_in_water_um2_per_um3": {"400 to 700 nm": 11, "700 to 1350 nm": 3.4}, "mean_interband_ε2_from_800_to_2500_nm": 24}, "structure": {"cell": {"a": 4.615, "b": 8.453, "c": 11.25}, "sites": [["Ba", "2a", 0, 0, 0], ["Mg", "2d", 0.5, 0, 0.5], ["Mg", "8l", 0, 0.1808, 0.3565], ["Sn", "4j", 0.5, 0, 0.2448]], "relaxed_in": "r²SCAN", "starting_structure": "a calculated one from the Alexandria database"}, "ground_state": {"method": "r²SCAN", "program": "dft", "energy_above_hull_meV_per_atom": 23, "magnetic_order": "none"}, "notes_on_the_results": {"notes": ["The free electrons' plasma energy is 2.06 eV (1.8 along a, 2.1 along b and 2.2 along c). The plasmon is given for light polarised along c, where the crystal conducts best. That polarisation's ε₁ first rises through zero at 0.33 eV, but with an ε₂ of 22 that is too damped to count as a plasmon. The lowest zero that is sharp, or has little loss, is the plasmon at 11.22 eV.", "Up to 8 eV, the mean ε₂ of the transitions between bands has local peaks of 28 at 1.0 eV and 30 at 1.9 eV. For light polarised along c, the ε₂ of the transitions between bands is already over 1 at 0.3 eV, the lowest energy that is looked at, so no onset is given. A clear window, in which it stays under 1 just above the plasmon, is looked for only where the plasmon lies under 5 eV.", "At 633 nm, depending on the polarisation, it reflects 60% along a, 58% along b and 54% along c, a contrast of 6 points.", "The absorption of a small sphere of it in water has no strong, clear peak between 0.5 and 5 eV, but rises to 155 μm² per μm³ by 5 eV. The sphere's plasmon needs ε₁ near −3.5 and a small ε₂.", "From 2.07 eV to 2.51 eV, ε₁ is negative for one polarisation and positive for another. But to count as hyperbolic it has to be larger in size than ε₂ in both, and no such range is 0.05 eV wide. Within that stretch it comes nearest at 2.17 eV, where ε is 3.1 + 30i along a, −3.1 + 28i along b and 1.7 + 24i along c."]}, "run_times": {"this_property": ["r²SCAN single point with independent-particle optics (8 atoms, 288 k-points, 144-point k-mesh for the optics, 111 bands, k·p interpolation between the k-points): 66 s on 4 vCPUs (AMD EPYC)."]}}